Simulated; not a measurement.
{"formula": "Ba3Mg4Si4", "space_group": "Immm", "property": "relaxed structure and formation energy", "method": {"name": "r²SCAN", "program": "dft", "known_error": "On alloys and other crystals with few anions or none in our tests, it missed measured formation enthalpies by 0.05 eV per atom and volumes by 1.5% on average. Its competing phases and elements may have used any of our builds. Put on one zero, their energies agreed within 0.13 meV per atom in nine of ten, but about one magnetic run in fifty ended in another state."}, "notes": ["A learned potential took the relaxation's first steps, and DFT finished it. No distortion of lower symmetry was looked for, except any that an order of spins or orbitals brings, so the crystal may be unstable against one.", "The hull is built from a list of measured and predicted phases of these elements, in the same method. Most of those were relaxed by a learned potential and then loosely by DFT, which in a few left the potential's cell as it was.", "The states at the Fermi level are averaged over about 0.1 eV.", "A label such as Ba1 counts that element's sites, in the structure's order.", "The formation energy is relative to bcc Ba, hcp Mg and diamond Si.", "Our list of phases has no other structure of this formula, so none was compared."], "structure": {"cell": {"a": 4.896, "b": 7.414, "c": 15.754}, "sites": [["Ba", "2a", 0, 0, 0], ["Ba", "4j", 0.5, 0, 0.3786], ["Mg", "8l", 0, 0.2966, 0.3296], ["Si", "4h", 0, 0.1666, 0.5], ["Si", "4i", 0, 0, 0.2172]], "relaxed_in": "r²SCAN", "before_relaxation": {"source": "a calculated one from the Alexandria database", "space_group": "Immm", "cell": {"a": 4.905, "b": 7.434, "c": 15.811}, "sites": [["Ba", "2a", 0, 0, 0], ["Ba", "4j", 0.5, 0, 0.3776], ["Mg", "8l", 0, 0.2973, 0.3297], ["Si", "4h", 0, 0.1664, 0.5], ["Si", "4i", 0, 0, 0.2166]]}}, "values": {"formation_energy_eV_per_atom": -0.383, "energy_above_hull_meV_per_atom": 61, "cohesive_energy_eV_per_atom": 3.26, "band_gap_eV": 0.0, "states_at_fermi_level_per_eV_per_atom": 0.07, "unenhanced_sommerfeld_coefficient_mJ_per_K2_per_mol_of_atoms": 0.16, "density_g_per_cm3": 3.61, "volume_Å3_per_atom": 25.99, "magnetic_order": "none", "dimensions_of_bonding": 3, "is_polar": false, "nearest_neighbours_Å": {"Si–Si": 2.47, "Mg–Si": 2.82, "Ba–Si": 3.34}, "neighbours": {"Ba1": "6 Si (2 at 3.42 and 4 at 3.48 Å), 8 Mg at 3.93 Å and 4 Ba at 4.17 Å", "Ba2": "6 Si (4 at 3.34 and 2 at 3.53 Å), 6 Mg (4 at 3.38 and 2 at 3.61 Å) and 3 Ba (1 at 3.82 and 2 at 4.17 Å) [2 more Si at 4.00 Å]", "Mg": "4 Si (1 at 2.82, 1 at 2.85 and 2 at 2.97 Å), 1 Mg at 3.02 Å and 5 Ba (2 at 3.38, 1 at 3.61 and 2 at 3.93 Å) [2 more Mg at 3.57 Å]", "Si1": "1 Si at 2.47 Å, 2 Mg at 2.85 Å and 6 Ba (4 at 3.34 and 2 at 3.48 Å)", "Si2": "6 Mg (2 at 2.82 and 4 at 2.97 Å) and 3 Ba (1 at 3.42 and 2 at 3.53 Å) [2 more Ba at 4.00 Å]"}, "lowest_mixture_of_other_formulas": [{"formula": "BaMgSi", "space_group": "P4/nmm", "share_of_atoms": 0.545, "formation_energy_eV_per_atom": -0.477, "structure_is_from": "the Materials Project"}, {"formula": "BaMg2Si2", "space_group": "I4/mmm", "share_of_atoms": 0.455, "formation_energy_eV_per_atom": -0.403, "structure_is_from": "the Materials Project"}], "energy_above_that_mixture_meV_per_atom": 61}, "notes_on_the_results": {"notes": ["No moments survive from a start with parallel spins.", "It has no gap, as the valence and conduction bands overlap, by at least 0.35 eV."]}, "run_times": {"relaxation_and_ground_state": ["The learned potential PET-MAD, first guess at the structure, which DFT may not use (11 atoms): 17 s on 4 vCPUs (AMD EPYC).", "r²SCAN single point, 4 runs (11 atoms): from 12 s (135 k-points, light settings) to 22 s (320 k-points) on 4 vCPUs (AMD EPYC), summing to 67 s.", "r²SCAN relaxation (11 atoms, 135 k-points, 5 steps): 10 s on 16 vCPUs (AMD EPYC).", "r²SCAN single point with band energies, 2 runs (11 atoms, 160 k-points): 8 s (bands at 162 k-points) and 16 s (bands at 478 k-points) on 16 vCPUs (AMD EPYC).", "r²SCAN single point with band energies, 2 runs (11 atoms, 160 k-points): 13 s (bands at 10 k-points) and 15 s (bands at 11 k-points) on 4 vCPUs (AMD EPYC).", "Together these used 17 vCPU-minutes."]}}